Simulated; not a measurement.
{"formula": "TlPbI3", "space_group": "Cmcm", "property": "the gap and the moments in a hybrid functional", "method": {"name": "a hybrid functional, starting from the crystal as relaxed in r²SCAN+rVV10", "program": "dft", "settings": {"hybrid": "B3LYP"}, "run_in": "B3LYP", "as_run": ["The DFT code calculated the crystal as relaxed in r²SCAN+rVV10, with no atom moved, in B3LYP, which has 20% exact exchange at every range, with parameters fitted to molecules."], "in_general": "Bands and any moments are made self-consistent in the hybrid from the ground state's magnetic order, with atoms held and without spin–orbit coupling. The less a crystal screens, the more exact exchange it needs. In our tests against 125 nonmagnetic solids' measured gaps, HSE06 was mostly nearer where PBE0 gave under 5 eV, which averaged 0.5 too wide. PBE0 was nearer above. Beyond 6.5 eV both fell short. The DFT code gives the levels and the moments, and our own scripts find the band edges among them.", "caveats": ["Spin–orbit coupling, which is left out, may narrow this gap. In our tests on 186 insulators with lead, pooled over methods from PBE and r²SCAN to hybrids and G₀W₀, it took 0.3 eV off the gap in the median, and up to 1.4."]}, "notes": ["The DFT code calculated the crystal as relaxed in r²SCAN+rVV10, with no atom moved, in B3LYP, which has 20% exact exchange at every range, with parameters fitted to molecules."], "structure": {"cell": {"a": 4.617, "b": 14.915, "c": 11.796}, "sites": [["Tl", "4c", 0, 0.2473, 0.25], ["Pb", "4a", 0, 0, 0], ["I", "4c", 0, 0.919, 0.25], ["I", "8f", 0, 0.356, 0.5583]], "relaxed_in": "r²SCAN+rVV10", "starting_structure": "a measured one from the Crystallography Open Database"}, "values": {"band_gap_by_B3LYP_in_eV": 3.18}, "notes_on_the_results": {"notes": ["Band gap (B3LYP): 3.18 eV, indirect, from a point near k = (0.21, 0, 0) to the zone-boundary point k = (0, 1, 0). The least direct gap is 3.21 eV, at the zone-boundary point k = (0, 1, 0). Spin–orbit coupling, which is left out, may narrow this gap. In our tests on 186 insulators with lead, pooled over methods from PBE and r²SCAN to hybrids and G₀W₀, it took 0.3 eV off the gap in the median, and up to 1.4. r²SCAN+rVV10's own gap is 2.44 eV, and direct. Here k is in the reciprocal axes of the conventional cell."]}, "run_times": {"this_calculation": ["B3LYP single point with band energies (10 atoms, 24 k-points, bands at 5 k-points): 49 s on 16 vCPUs (AMD EPYC)."]}}